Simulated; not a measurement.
{"formula": "Sc4MgRh2Zn", "space_group": "R-3m", "property": "plasma frequency and Fermi velocity", "method": {"name": "r²SCAN", "program": "The DFT code and BoltzTraP2 26.3.1", "known_error": "In our tests on 28 metals, its plasma frequencies missed the measured ones by 13% in the median and were mostly too high, most of all in the magnets Fe and FeSn, at 1.7 and 2.6 times the measured."}, "notes": ["BoltzTraP2 interpolated the bands from 396 irreducible k-points. The sums over the Fermi surface are at 300 K, without spin–orbit coupling. The plasma frequency is Drude's, unscreened. All electrons are taken to have one mean free path λ, which isn't calculated. Correlations that make electrons heavier are left out."], "structure": {"cell": {"a": 4.675, "c": 23.025}, "sites": [["Sc", "6c", 0, 0, 0.1283], ["Sc", "6c", 0, 0, 0.3787], ["Mg", "3a", 0, 0, 0], ["Rh", "6c", 0, 0, 0.2527], ["Zn", "3b", 0, 0, 0.5]], "relaxed_in": "r²SCAN", "starting_structure": "a calculated one from the Alexandria database"}, "values": {"plasma_frequency_eV": 3.83, "rms_fermi_velocity_1e5_m_per_s": 4.07, "resistivity_times_mean_free_path_1e-16_ohm_m2": 14.2, "lowest_plasma_frequency_eV": 3.61, "highest_plasma_frequency_eV": 3.94, "resistivity_times_mean_free_path_along_best_axis_1e-16_ohm_m2": 13.4, "resistivity_times_mean_free_path_along_worst_axis_1e-16_ohm_m2": 16.1}, "ground_state": {"method": "r²SCAN", "program": "dft", "energy_above_hull_meV_per_atom": 57, "magnetic_order": "none"}, "notes_on_the_results": {"notes": ["The plasma frequency is 3.94 eV in the ab plane and 3.61 along c, with a root mean square of 3.83. On their own k-mesh, these sums have 0.62 states per eV and atom at the Fermi level.", "The resistivity times λ is 13.4 × 10⁻¹⁶ Ω m² in the ab plane and 16.1 along c, with a harmonic mean of 14.2."]}, "run_times": {"this_property": ["r²SCAN single point with band energies, 2 runs (8 atoms, 338 k-points): 15 s (bands at 58 k-points) and 22 s (bands at 144 k-points) on 4 vCPUs (AMD EPYC).", "r²SCAN single point with band energies, 3 runs (8 atoms, 338 k-points): from 12 s (bands at 396 k-points) to 15 s (bands at 320 k-points) on 16 vCPUs (AMD EPYC), summing to 40 s.", "BoltzTraP2, band interpolation and Boltzmann transport, 3 runs (8 atoms, 5 bands): from 4 s (58 irreducible k-points) to 5 s (396 irreducible k-points) on 4 vCPUs (AMD EPYC), summing to 13 s.", "Together these used 14 vCPU-minutes."]}}